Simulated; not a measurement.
{"formula": "BaZnOS", "space_group": "Cmcm", "property": "lattice thermal conductivity", "of": {"temperature_K": 300}, "method": {"name": "the phonons' Boltzmann equation with three-phonon, four-phonon and isotope scattering, and wave-like tunnelling between branches, on forces from r²SCAN", "program": "The DFT code, phono3py 4.13 and FourPhonon 1.3, with our own scripts for the force constants", "known_error": "In our test of r²SCAN near 300 K on 44 crystals that are bonded in three dimensions, it lay typically 13% above single crystals' measured values and 50% above polycrystals', and one in ten was off by a factor of 2."}, "notes": ["The conductivity is a mean over directions, for the perfect lattice as it is at 0 K, whether or not that survives to this temperature.", "The force constants were fitted to the forces in 140 randomly displaced supercells, with Born charges found by perturbation theory with r²SCAN.", "The strongest bonds set the cubic forces' share, which says little of a loosely held atom.", "The carriers' medians are weighted by the heat that each mode carries, and that of the free path needn't be the product of the other two. These medians follow whichever modes still carry the heat, so more scattering can raise them.", "Branches are counted from the lowest at each wavevector.", "The phonons' mesh has 1,350 wavevectors, and a listed mode's share of the heat is that of all its equivalent wavevectors together. The modes nearest Γ also stand for the longer waves that the mesh misses, so their shares, and those of the lowest frequencies, depend on the mesh.", "Tunnelling between branches is in the conductivity, and is left out of the shares of the heat and of the medians.", "The grains' walls are taken to scatter every phonon. The values by axis within one grain have the bulk crystal's tunnelling.", "Wavevectors q are in the reciprocal axes of the conventional cell. After ≡ comes the shortest equivalent one.", "The remaining notes are on the crystal's structure and ground state.", "The gap in r²SCAN is typically 20 to 30% too narrow, by our tests."], "values": {"conductivity_W_per_m_K": 3.3, "conductivity_by_axis_W_per_m_K": {"a": 3.3, "b": 2.5, "c": 4.1}, "isotopically_pure_conductivity_W_per_m_K": 3.3, "conductivity_in_100_nm_grains_W_per_m_K": 2.3, "conductivity_by_axis_within_one_100_nm_grain_W_per_m_K": {"a": 2.4, "b": 1.5, "c": 3.1}, "frequency_below_which_heat_is_carried_in_100_nm_grains_cm-1": {"50%": 61, "90%": 218}, "percent_of_heat_by_the_lowest_three_branches_in_100_nm_grains": 66, "lattice_thermal_diffusivity_mm2_per_s": 1.7, "isochoric_heat_capacity_MJ_per_m3_K": 1.92, "heat_carriers": {"median_free_path_nm": 26, "median_speed_km_per_s": 2.4, "median_lifetime_ps": 10, "percent_of_heat_capacity_that_carries_half_the_heat": 1.1}, "frequency_below_which_heat_is_carried_cm-1": {"50%": 48, "90%": 167}, "percent_of_heat_by_frequency_cm-1": {"0 to 50": 53, "50 to 100": 29, "100 to 150": 7, "150 to 200": 3, "200 to 250": 2, "250 to 300": 2, "over 300": 4}, "percent_of_heat_by_branch": {"1": 27, "2": 27, "3": 23, "4": 3, "5": 3, "6": 1, "7 to 24": 17}, "modes_that_carry_the_most_heat": [{"branch": 3, "at": "q = (0, 1/5, 0)", "equivalent_wavevectors": 2, "frequency_cm-1": 22, "speed_km_per_s": 4.3, "lifetime_ps": 86, "percent_of_heat": 3.2}, {"branch": 2, "at": "q = (1/15, 1/5, 0)", "equivalent_wavevectors": 4, "frequency_cm-1": 18, "speed_km_per_s": 2.4, "lifetime_ps": 150, "percent_of_heat": 3.2}, {"branch": 3, "at": "q = (0, 1/5, 1/9)", "equivalent_wavevectors": 4, "frequency_cm-1": 37, "speed_km_per_s": 4.6, "lifetime_ps": 29, "percent_of_heat": 2.5}, {"branch": 1, "at": "q = (0, 1/5, 0)", "equivalent_wavevectors": 2, "frequency_cm-1": 12, "speed_km_per_s": 2.3, "lifetime_ps": 220, "percent_of_heat": 2.3}, {"branch": 3, "at": "q = (1/15, 0, 0)", "equivalent_wavevectors": 2, "frequency_cm-1": 28, "speed_km_per_s": 4.9, "lifetime_ps": 40, "percent_of_heat": 2.2}, {"branch": 1, "at": "q = (1/15, 1/5, 1/9)", "equivalent_wavevectors": 8, "frequency_cm-1": 23, "speed_km_per_s": 2.3, "lifetime_ps": 57, "percent_of_heat": 2.2}, {"branch": 3, "at": "q = (0, 0, 1/9)", "equivalent_wavevectors": 2, "frequency_cm-1": 31, "speed_km_per_s": 5.0, "lifetime_ps": 32, "percent_of_heat": 2.0}, {"branch": 1, "at": "q = (0, 0, 1/9)", "equivalent_wavevectors": 2, "frequency_cm-1": 14, "speed_km_per_s": 2.4, "lifetime_ps": 130, "percent_of_heat": 1.9}], "heat_capacity_weighted_anharmonic_linewidth_percent_of_frequency": 3.2, "cubic_forces_at_classical_thermal_displacements_percent_of_harmonic": 21, "four_phonon_percent_of_heat_carrying_phonons_scattering": 10, "tunnelling_percent_of_conductivity": 5}, "structure": {"cell": {"a": 3.954, "b": 12.904, "c": 6.124}, "sites": [["Ba", "4c", 0, 0.3926, 0.25], ["Zn", "4c", 0, 0.0971, 0.25], ["O", "4a", 0, 0, 0], ["S", "4c", 0, 0.6918, 0.25]], "relaxed_in": "r²SCAN", "starting_structure": "a measured one from the Crystallography Open Database"}, "ground_state": {"method": "r²SCAN", "program": "dft", "energy_above_hull_meV_per_atom": 0, "magnetic_order": "none"}, "notes_on_the_results": {"notes": ["The conductivity would be 11% higher without four-phonon scattering, and unchanged in the relaxation-time approximation.", "Our own correction for the longest sound waves, which phono3py's mesh samples poorly, gives 12% of the conductivity.", "Tunnelling isn't calculated again for the mean values without four-phonon scattering, with one isotope of each element and in grains, but is held at 0.16 W/(m K).", "By the fitted force constants, the lowest optical mode at Γ is 69 cm⁻¹, moving the atoms mostly along a, with 97% of its kinetic energy on Ba; and the lowest mode of the waves that double the cell, at the zone-boundary point q = (1, 0, 0) ≡ (0, 1, 0), is 40 cm⁻¹, moving the atoms mostly along c, with 48% of its kinetic energy on Ba, 35% on Zn and 14% on O.", "A separate calculation of its harmonic spectrum, by frozen waves, found no imaginary mode at its own wavevectors."]}, "run_times": {"this_property": ["Drawing of randomly displaced supercells: 1 s on 4 vCPUs (AMD EPYC).", "r²SCAN single point, 142 runs: from 7 s (24 atoms, 4 k-points) to 30 s (40 atoms, 2×2×2 k-mesh) on 4 vCPUs (AMD EPYC), summing to 36 min.", "r²SCAN single point, 2 runs (40 atoms, 10 k-points): 8 to 12 s each on 16 vCPUs (AMD EPYC).", "r²SCAN DFPT permittivity and Born charges with their ground state (8 atoms, 120 k-points, further k-points of its own for the field's response): 15 s on 16 vCPUs (AMD EPYC).", "phono3py and FourPhonon, phonon Boltzmann transport with three-phonon scattering and randomly sampled four-phonon processes, after a fit of force constants to given forces (8 atoms, 1,350 three-phonon q-points): 3.9 min on 16 vCPUs (AMD EPYC).", "Together these used 3.6 vCPU-hours."]}}